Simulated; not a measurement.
{"formula": "Ni5(TeO3)4Br2", "space_group": "C2/c", "property": "relaxed structure and formation energy", "method": {"name": "r²SCAN+U+rVV10 (U = 2.4 eV on Ni)", "program": "dft", "known_error": "On oxides and halides with a U in our tests, it missed measured formation enthalpies by 0.03 eV per atom and volumes by 2% on average. Its competing phases and elements may have used any of our builds. Put on one zero, their energies agreed within 0.13 meV per atom in nine of ten, but about one magnetic run in fifty ended in another state."}, "notes": ["A learned potential took the relaxation's first steps, and DFT finished it. No distortion of lower symmetry was looked for, except any that an order of spins or orbitals brings, so the crystal may be unstable against one.", "The values with spin–orbit coupling rest on a further run, with no atom moved and the spins started along c. All the others leave it out.", "The hull is built from a list of measured and predicted phases of these elements, in the same method. Most of those were relaxed by a learned potential and then loosely by DFT, which in a few left the potential's cell as it was.", "The energies of the metals with a U, and of O₂, F₂ and Cl₂, each have a shift that is fitted to measured formation enthalpies.", "A label such as Ni1 counts that element's sites, in the structure's order.", "Our list of phases has no other structure of this formula, so none was compared.", "In our tests on oxides of divalent Mn or Ni, the gap in r²SCAN with a U was mostly too narrow, by up to 1.8 eV.", "r²SCAN+U+rVV10 can choose the wrong magnetic order, or give one to a crystal that really has none."], "structure": {"cell": {"a": 20.033, "b": 5.234, "c": 16.198, "beta": 124.44}, "sites": [["Ni", "4e", 0, 0.2455, 0.25], ["Ni", "8f", 0.0095, 0.2184, 0.6225], ["Ni", "8f", 0.0859, 0.2152, 0.4701], ["Te", "8f", 0.1225, 0.3182, 0.1361], ["Te", "8f", 0.1449, 0.2853, 0.8794], ["Br", "8f", 0.2382, 0.3002, 0.5994], ["O", "8f", 0.0398, 0.1681, 0.1443], ["O", "8f", 0.0631, 0.4958, 0.3687], ["O", "8f", 0.0686, 0.379, 0.5685], ["O", "8f", 0.0753, 0.007, 0.8538], ["O", "8f", 0.0914, 0.1454, 0.017], ["O", "8f", 0.113, 0.3362, 0.7495]], "relaxed_in": "r²SCAN+U+rVV10 (U = 2.4 eV on Ni)", "before_relaxation": {"source": "a measured one from the Crystallography Open Database", "space_group": "C2/c", "cell": {"a": 20.255, "b": 5.25, "c": 16.301, "beta": 124.94}, "sites": [["Ni", "4e", 0, 0.2469, 0.25], ["Ni", "8f", 0.0102, 0.2183, 0.6224], ["Ni", "8f", 0.0864, 0.2166, 0.4715], ["Te", "8f", 0.1216, 0.3154, 0.1358], ["Te", "8f", 0.1431, 0.2833, 0.8799], ["Br", "8f", 0.2372, 0.3031, 0.5983], ["O", "8f", 0.0394, 0.1667, 0.1432], ["O", "8f", 0.063, 0.4973, 0.3693], ["O", "8f", 0.0697, 0.3802, 0.57], ["O", "8f", 0.0748, 0.0055, 0.8542], ["O", "8f", 0.0913, 0.1447, 0.0177], ["O", "8f", 0.1122, 0.3358, 0.7507]]}}, "values": {"formation_energy_eV_per_atom": -1.139, "energy_above_hull_meV_per_atom": 5, "band_gap_eV": 3.04, "gap_is_direct": false, "least_direct_gap_eV": 3.06, "density_g_per_cm3": 5.48, "volume_Å3_per_atom": 15.23, "magnetic_order": "antiferromagnetic", "kind_of_order_is_decided_in_this_method": true, "net_moment_μB_per_formula_unit": 0.0, "formation_energy_with_spin_orbit_eV_per_atom": -1.13, "band_gap_with_spin_orbit_eV": 3.01, "dimensions_of_bonding": 2, "is_polar": false, "nearest_neighbours_Å": {"Te–O": 1.84, "Ni–O": 2.0, "Ni–Br": 2.58}, "neighbours": {"Ni1": "6 O (2 at 2.00, 2 at 2.06 and 2 at 2.30 Å)", "Ni2": "6 O at 2.01 to 2.24 Å", "Ni3": "5 O at 2.01 to 2.13 Å and 1 Br at 2.58 Å [NiO₅Br octahedron, angles 72 to 107°]", "Te1 and Te2": "3 O at 1.84 to 1.92 Å [TeO₃ trigonal pyramid]", "Br": "1 Ni at 2.58 Å", "O1, O2 and O4": "1 Te at 1.89 to 1.92 Å and 3 Ni at 2.00 to 2.30 Å", "O3 and O5": "1 Te at 1.88 to 1.89 Å and 2 Ni at 2.01 to 2.04 Å", "O6": "1 Te at 1.84 Å and 1 Ni at 2.02 Å (Te–O–Ni 128°)"}, "shortest_distances_of_other_pairs_Å": {"Ni–Ni": 2.79}, "lowest_mixture_of_other_formulas": [{"formula": "Ni2Te3O8", "space_group": "C2/c", "share_of_atoms": 0.754, "formation_energy_eV_per_atom": -1.214, "structure_is_from": "the Materials Project"}, {"formula": "NiBr2", "space_group": "R-3m", "share_of_atoms": 0.13, "formation_energy_eV_per_atom": -0.666, "structure_is_from": "the Materials Project"}, {"formula": "NiO", "space_group": "Fm-3m", "share_of_atoms": 0.116, "formation_energy_eV_per_atom": -1.23, "structure_is_from": "the Materials Project"}], "energy_above_that_mixture_meV_per_atom": 5}, "measured": ["Measured at an unlisted temperature: a = 20.255 Å, b = 5.250 Å, c = 16.301 Å and β = 124.94° (Chemistry of Materials 15, 68, 2003; COD 4002513). The relaxed volume is 1.4% smaller. In the measured cell, the relaxed fractional coordinates put every atom within 0.05 Å of its measured place.", "Measured: volume 15.45 Å³/atom (diffraction)."], "notes_on_the_results": {"notes": ["Through its 6 O, Ni1 shares faces with 2 Ni, edges with 2 Ni, and corners with 2 Ni (Ni–O–Ni 115°) and 6 Te. Through its 6 O, Ni2 shares a face with 1 Ni, edges with 1 Ni and 1 Te, and corners with 3 Ni (Ni–O–Ni 107 to 125°) and 4 Te. Through its 1 Br and 5 O, Ni3 shares faces with 2 Ni, and corners with 2 Ni (Ni–O–Ni 107 to 125°) and 5 Te. Through its 3 O, Te1 shares corners with 7 Ni. Through its 3 O, Te2 shares an edge with 1 Ni, and corners with 5 Ni.", "The strongest bonds, judged by their lengths, form layers, and the shortest contact between those is Te–Br at 3.34 Å.", "The formation energy is relative to Ni's fitted energy, trigonal Te, solid Br₂ and O₂'s fitted energy.", "The relaxed crystal is itself among the listed phases, one from the Materials Project, and the Materials Project or the COD lists a sample in its space group.", "Occupations of the d shells' natural orbitals, out of 1 for each spin, with U = 2.4 eV on Ni: Ni1, majority 1.00 × 3, 0.99 × 2 and minority 1.00 × 2, 0.99, 0.15, 0.10; Ni2, majority 1.00 × 3, 0.99 × 2 and minority 1.00 × 2, 0.99, 0.15, 0.12; Ni3, majority 1.00 × 3, 0.99 × 2 and minority 1.00, 0.99 × 2, 0.14 × 2.", "The band gap is indirect, from Γ to the zone-boundary point k = (1, 0, −0.5). The least direct gap lies at Γ. Here k is in the reciprocal axes of the conventional cell."]}, "run_times": {"relaxation_and_ground_state": ["The learned potential PET-OMat, first guess at the structure, which DFT may not use (46 atoms): 20 s on 4 vCPUs (AMD EPYC).", "r²SCAN+U+rVV10 single point (46 atoms, 24 k-points, spin-polarised): 95 s on 4 vCPUs (Intel Xeon 6975P-C).", "r²SCAN+U+rVV10 single point, 78 runs (light settings): from 13 s to 2.1 min (both of those: 46 atoms, 24 k-points, spin-polarised) on 16 vCPUs, summing to 62 min.", "r²SCAN+U+rVV10 relaxation (46 atoms, 24 k-points, spin-polarised, 8 steps): 9 s on one H100 GPU.", "r²SCAN+U+rVV10 relaxation, 4 runs (46 atoms, 81 k-points, spin-polarised): from 53 s (2 steps) to 3.1 min (4 steps) on 16 vCPUs, summing to 7.2 min.", "r²SCAN+U+rVV10 single point with band energies, 3 runs (46 atoms, spin-polarised): from 47 s (16 k-points, bands at 10 k-points) to 2.5 min (81 k-points, bands at 37 k-points) on 16 vCPUs, summing to 5.1 min.", "r²SCAN+U+rVV10+SOC single point with band energies (46 atoms, 16 k-points, bands at 10 k-points): 2.0 min on 16 vCPUs (AMD EPYC).", "Together these used 20 vCPU-hours and 9 s of an H100."]}}